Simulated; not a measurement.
{"formula": "Na2Pb3USe6", "space_group": "C2/m", "property": "refractive index and optical absorption", "method": {"name": "r²SCAN+rVV10 by independent particles, moved to HSE06's gap, without excitons, local fields, phonons or spin–orbit coupling", "program": "dft", "known_error": "We have no test on magnets, and in our tests on 54 other crystals with direct gaps over 1.2 eV, it missed the refractive index measured below the gap by 3% on average."}, "notes": ["Spin–orbit coupling, which is left out, splits a partly filled f shell, and may change the gap and this spectrum markedly.", "The onsets share the error of HSE06's gap. We have no test on such magnets, and in our tests on four magnetic dioxides of actinides HSE06 missed the measured gap by 0.3 eV on average.", "The remaining notes are on the crystal's structure and ground state.", "A partly filled 5f shell has several states in r²SCAN, and a calculation can end in one that is up to 0.1 eV per atom above the lowest, with another gap and another ranking of the magnetic orders.", "The ground state's moments on uranium are the spins alone, without the orbital moments that spin–orbit coupling brings. The real moments on uranium, and their order, may be quite different, or they may vanish.", "r²SCAN puts the filled 5f levels of uranium too high and the empty ones too low, so the real gap may be much wider than r²SCAN's.", "With spin–orbit coupling a gap in r²SCAN+rVV10 is usually too narrow, so it needn't be nearer the real one than the gap without.", "r²SCAN+rVV10 can choose the wrong magnetic order, or give one to a crystal that really has none."], "caution": "Some of these results are doubtful; see the notes after them.", "structure": {"cell": {"a": 7.366, "b": 12.681, "c": 7.465, "beta": 108.91}, "sites": [["Na", "4g", 0, 0.1667, 0], ["Pb", "2c", 0, 0, 0.5], ["Pb", "4h", 0, 0.3346, 0.5], ["U", "2b", 0, 0.5, 0], ["Se", "4i", 0.2646, 0, 0.2465], ["Se", "8j", 0.235, 0.3429, 0.2315]], "relaxed_in": "r²SCAN+rVV10", "starting_structure": "a calculated one from the Alexandria database"}, "values": {"refractive_index_at_long_wavelengths": 2.74, "electronic_permittivity": 7.52, "refractive_index_at_589_nm": 3.05, "refractive_index_at_589_nm_by_polarisation": {"at 10° from a": 2.92, "along b": 3.01, "at 29° from c": 3.21}, "birefringence_at_long_wavelengths": 0.133, "birefringence_at_589_nm": 0.289, "abbe_number": null, "onset_of_direct_absorption_at_1_per_μm_eV": 2.14, "onset_above_band_gap_eV": 0.19, "onset_of_direct_absorption_at_10_per_μm_eV": 3.09, "direct_absorption_at_589_nm_per_μm": 0, "efficiency_of_an_ideal_solar_cell_0.5_μm_thick_by_direct_absorption_percent": 11.6}, "ground_state": {"method": "r²SCAN+rVV10", "program": "dft", "energy_above_hull_meV_per_atom": 13, "magnetic_order": "antiferromagnetic", "kind_of_order_is_decided_in_this_method": false}, "notes_on_the_results": {"notes": ["Every transition is moved up by 1.13 eV, which makes the least direct gap 2.14 eV, as in HSE06. The band gap in HSE06 is 1.95 eV, and without phonons nothing is absorbed between the two.", "The transition across r²SCAN+rVV10's least direct gap is forbidden or nearly so: its Kane energy 2|p|²/m is under 0.01 eV. The first transition at that point whose mean Kane energy is 1 eV or more lies 2.04 eV higher.", "Some polarisation reaches 1 per μm at 2.14 eV, but from 2.39 to 2.73 eV none does, and only at 2.81 eV do they all. The first polarisation lies at 31° from c and the last at 31° from c, 61° apart. In between, the strongest absorption falls back to 0.01 per μm, at 2.67 eV.", "Up to 9 eV, the mean ε₂, smoothed by 0.1 eV, has peaks of 0.60 at 2.2 eV and 20 at 5.3 eV.", "The mean index rises by 0.1612 from 656 to 486 nm, for an Abbe number of 12.8, which doesn't count, since the crystal absorbs at or near those wavelengths.", "Sunlight (AM1.5G) offers 15.6 mA/cm² above the band gap of 1.95 eV, of which a film 500 nm thick on a mirror, with no reflection at its front, absorbs 7.7 by direct transitions. With only the radiative loss of a perfect absorber with that gap, a film's efficiency would be 11.6%. That is as uncertain as the absorption near the edge.", "The shift exceeds the gap that it corrects, so the strength of the absorption near the edge is uncertain. Where that absorption is strong, the index is uncertain too, even at long wavelengths. In a magnet one shift for all transitions is crude, and those within an ion's own shell, which colour many such crystals, are missing. With Pb and uranium, spin–orbit coupling could lower the edge by anything from almost nothing to about 1.2 eV, and no value from this spectrum is corrected for that. If p, d or f levels of Pb and uranium form a band edge, spin–orbit coupling mixes them, which can brighten a weak or forbidden transition, though not one that parity forbids, and can shrink the spread between polarisations. r²SCAN+rVV10 misplaces the f levels of uranium, so the transitions from or to them are unreliable.", "A weaker band lies below the main absorption, and the onset at 1 per μm may be either's.", "The remaining notes are on the crystal's structure and ground state.", "The magnetic order is undecided, since the lowest states are too close to rank with confidence. The spins lie 7.3 Å or more apart and hardly couple, so they would be paramagnetic at all but the lowest temperatures.", "The gap depends on the order: in r²SCAN+rVV10 and on the same k-points, another state, with a net moment of 2.0 μB per formula unit, has a gap that is 0.24 eV narrower.", "The ground state's band edges weren't searched for again with spin–orbit coupling, so its gap with that may be too wide."]}, "run_times": {"this_property": ["HSE06 single point with band energies, 2 runs (24 atoms, 12 k-points, bands at 5 k-points, spin-polarised): 27 to 74 min each on 32 vCPUs (Intel Xeon).", "PBEsol+U single point, 2 runs (24 atoms, 4 k-points, spin-polarised): 32 s to 14 min each on 4 vCPUs (Intel Xeon).", "PBEsol+U search for the lowest filling of the orbitals (24 atoms, 4 k-points, spin-polarised, light settings): 19 min on 4 vCPUs (Intel Xeon).", "r²SCAN+rVV10 single point with independent-particle optics, 2 runs (24 atoms, 75 k-points, spin-polarised): 2.1 min (1 k-point for the optics, 61 empty bands) and 38 min (142 empty bands, k·p interpolation between the k-points) on 16 vCPUs (Intel Xeon).", "Together these used 67 vCPU-hours."]}}